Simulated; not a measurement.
{"formula": "Sr5Sn2As6", "space_group": "Pbam", "property": "barrier to an ion's migration", "of": {"ion": "As", "charge": -3, "mechanism": "vacancy", "path": "the easiest"}, "method": {"name": "r²SCAN+rVV10 in a supercell, on paths from nudged elastic bands in the learned potential PET-MAD", "program": "The DFT code, with UPET 0.3.1 and ASE 3.30 for the paths", "known_error": "Ions with a charge of over 2, whose supercells err more, weren't tested against measurements, but plain r²SCAN missed 15 measured barriers of other vacancies by 0.12 eV on average."}, "notes": ["The values leave out spin–orbit coupling."], "caution": "The crystal's structure or ground state is in some doubt; see the notes after the results.", "structure": {"cell": {"a": 12.466, "b": 14.123, "c": 4.248}, "sites": [["Sr", "2a", 0, 0, 0], ["Sr", "4g", 0.1213, 0.2417, 0], ["Sr", "4g", 0.1293, 0.5681, 0], ["Sn", "4h", 0.2143, 0.8955, 0.5], ["As", "4g", 0.1315, 0.8039, 0], ["As", "4h", 0.0768, 0.397, 0.5], ["As", "4h", 0.1702, 0.0774, 0.5]], "relaxed_in": "r²SCAN+rVV10", "starting_structure": "a measured one from the Crystallography Open Database"}, "values": {"barrier_eV": null}, "ground_state": {"method": "r²SCAN+rVV10", "program": "dft", "energy_above_hull_meV_per_atom": 0, "magnetic_order": "none"}, "notes_on_the_results": {"notes": ["No barrier is given, since with the charge of As as a simple ion, the vacancy's supercell has no gap left, so either that isn't its charge or the supercell is too small.", "The search ran in the learned potential PET-MAD, in a supercell of 78 atoms that repeats every 12.5 Å, with the crystal's lattice held. The vacancy is made by removing As³⁻, against a uniform background charge. A real vacancy may take a lower charge than that.", "As the potential relaxes it, without DFT, the vacancy is lowest at As2. It is 0.56 eV higher at As1 and 0.69 eV higher at As3.", "Energies are counted from the vacancy's lowest form, and the potential's values, with the same correction for the cell's size, are in brackets. Those values and all of the potential's other figures below come from structures that the potential relaxed and DFT didn't. The vacancy's hop calculated in r²SCAN+rVV10 is one from As1 to As1, of 4.25 Å along c, with its saddle at 2.27 eV (1.85).", "The potential's own energies, on structures that it relaxed and DFT didn't, give 1.85 eV. Taken as they stand, DFT's give a path along c at 2.27 eV, which includes +0.05 eV for the cell's size, from structures that the potential relaxed and DFT didn't. That figure fails a check, so it may be far off, and doesn't count as a value.", "In the supercell the potential has 1.79 eV for the saddle that limits its own easiest path, and on the same structures, with no atom moved, a second potential, PET-OMat, has 1.53 eV.", "The remaining notes are on the crystal's structure and ground state.", "In r²SCAN+rVV10, a gap as narrow as this crystal's is often half the real one, or less."]}, "run_times": {"this_property": ["The learned potential PET-MAD, relaxations and nudged elastic bands for a vacancy's hops, then single points of the smaller cell in PET-OMat (77 atoms, at least 14 paths, minima and saddles relaxed again with 311 atoms): 12 min on 16 vCPUs (AMD EPYC).", "The learned potential PET-MAD, finite-difference Hessian to precondition DFT's steps, 2 runs (77 atoms): 73 to 74 s each on 4 vCPUs (AMD EPYC).", "r²SCAN+rVV10 single point, 6 runs (77 atoms, 2 k-points, charged cell): 18 to 22 s each on 16 vCPUs (AMD EPYC), summing to 2.0 min.", "Together these used 3.8 vCPU-hours."]}}